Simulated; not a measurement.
{"formula": "Tl4SiS4", "space_group": "Cc", "property": "infrared spectrum", "method": {"name": "r²SCAN+rVV10, from the harmonic vibrations at Γ and the Born charges, with the response to a field in r²SCAN", "program": "dft", "known_error": "In our tests of r²SCAN on 200 measured infrared and Raman lines of 41 crystals, half of the frequencies were within 1.6% and nine in ten within 7%, soft ones worst, but no intensity was compared with a measurement."}, "notes": ["By symmetry, the optical modes are 25A′ + 26A″, seen in both Raman and infrared spectra.", "Only a few kinds of bond are examined in naming a mode's motion, so it may also stretch others.", "The lines are at their harmonic, transverse frequencies. Stability away from Γ wasn't calculated. Intensities are areas, averaged over directions and for a mole of the formula as it's written. A relative one has the largest as 100. Brackets give the direction of the field that is absorbed. Only the main shares of the kinetic energy are given.", "The values leave out spin–orbit coupling.", "The remaining notes are on the crystal's structure and ground state.", "The gap in r²SCAN+rVV10 is typically 20 to 30% too narrow, by our tests.", "With spin–orbit coupling a gap in r²SCAN+rVV10 is usually too narrow, so it needn't be nearer the real one than the gap without."], "caution": "Some of these results are doubtful; see the notes after them.", "structure": {"cell": {"a": 12.526, "b": 11.184, "c": 7.513, "beta": 112.79}, "sites": [["Tl", "4a", 0, -0.0022, 0], ["Tl", "4a", 0.0902, 0.2909, 0.4738], ["Tl", "4a", 0.1625, 0.374, 0.9953], ["Tl", "4a", 0.2967, 0.1133, 0.9042], ["Si", "4a", 0.3731, 0.2102, 0.4487], ["S", "4a", 0.2066, 0.1475, 0.2644], ["S", "4a", 0.3523, 0.3484, 0.6271], ["S", "4a", 0.456, 0.2779, 0.2709], ["S", "4a", 0.4693, 0.0641, 0.6211]], "relaxed_in": "r²SCAN+rVV10", "starting_structure": "a calculated one from the Materials Project"}, "values": {"infrared_active_lines": 51, "strongest_line_cm-1": 493, "its_intensity_km_per_mol": 591, "total_intensity_km_per_mol": 3702, "highest_polar_longitudinal_frequency_cm-1": 523, "lines": [{"frequency_cm-1": 20, "symmetry": "A′ (⊥ b)", "relative_intensity": 4, "raman_active": true, "kinetic_energy": "Tl 88%"}, {"frequency_cm-1": 22, "symmetry": "A″ (∥ b)", "relative_intensity": 0, "raman_active": true, "kinetic_energy": "Tl 91%"}, {"frequency_cm-1": 27, "symmetry": "A′ (⊥ b)", "relative_intensity": 0, "raman_active": true, "kinetic_energy": "Tl 95%"}, {"frequency_cm-1": 28, "symmetry": "A′ (⊥ b)", "relative_intensity": 0, "raman_active": true, "kinetic_energy": "Tl 97%"}, {"frequency_cm-1": 29, "symmetry": "A″ (∥ b)", "relative_intensity": 0, "raman_active": true, "kinetic_energy": "Tl 97%"}, {"frequency_cm-1": 31, "symmetry": "A″ (∥ b)", "relative_intensity": 0, "raman_active": true, "kinetic_energy": "Tl 97%"}, {"frequency_cm-1": 32, "symmetry": "A′ (⊥ b)", "relative_intensity": 1, "raman_active": true, "kinetic_energy": "Tl 92%"}, {"frequency_cm-1": 33, "symmetry": "A″ (∥ b)", "relative_intensity": 0, "raman_active": true, "kinetic_energy": "Tl 95%"}, {"frequency_cm-1": 36, "symmetry": "A′ (⊥ b)", "relative_intensity": 0, "raman_active": true, "kinetic_energy": "Tl 96%"}, {"frequency_cm-1": 37, "symmetry": "A″ (∥ b)", "relative_intensity": 0, "raman_active": true, "kinetic_energy": "Tl 94%"}, {"frequency_cm-1": 39, "symmetry": "A′ (⊥ b)", "relative_intensity": 2, "raman_active": true, "kinetic_energy": "Tl 95%"}, {"frequency_cm-1": 40, "symmetry": "A″ (∥ b)", "relative_intensity": 0, "raman_active": true, "kinetic_energy": "Tl 95%"}, {"frequency_cm-1": 43, "symmetry": "A″ (∥ b)", "relative_intensity": 1, "raman_active": true, "kinetic_energy": "Tl 89%"}, {"frequency_cm-1": 46, "symmetry": "A′ (⊥ b)", "relative_intensity": 0, "raman_active": true, "kinetic_energy": "Tl 94%"}, {"frequency_cm-1": 49, "symmetry": "A″ (∥ b)", "relative_intensity": 0, "raman_active": true, "kinetic_energy": "Tl 92%"}, {"frequency_cm-1": 51, "symmetry": "A′ (⊥ b)", "relative_intensity": 0, "raman_active": true, "kinetic_energy": "Tl 85%"}, {"frequency_cm-1": 56, "symmetry": "A″ (∥ b)", "relative_intensity": 0, "raman_active": true, "kinetic_energy": "Tl 95%"}, {"frequency_cm-1": 58, "symmetry": "A′ (⊥ b)", "relative_intensity": 0, "raman_active": true, "kinetic_energy": "Tl 98%"}, {"frequency_cm-1": 61, "symmetry": "A″ (∥ b)", "relative_intensity": 9, "raman_active": true, "kinetic_energy": "Tl 79%, S 16%"}, {"frequency_cm-1": 69, "symmetry": "A′ (⊥ b)", "relative_intensity": 0, "raman_active": true, "kinetic_energy": "Tl 97%"}, {"frequency_cm-1": 69, "symmetry": "A″ (∥ b)", "relative_intensity": 0, "raman_active": true, "kinetic_energy": "Tl 98%"}, {"frequency_cm-1": 81, "symmetry": "A′ (⊥ b)", "relative_intensity": 37, "raman_active": true, "kinetic_energy": "S 57%, Tl 35%"}, {"frequency_cm-1": 86, "symmetry": "A″ (∥ b)", "relative_intensity": 19, "raman_active": true, "kinetic_energy": "S 51%, Tl 43%"}, {"frequency_cm-1": 96, "symmetry": "A′ (⊥ b)", "relative_intensity": 67, "raman_active": true, "kinetic_energy": "S 60%, Tl 26%", "motion": "shifts SiS₄ groups"}, {"frequency_cm-1": 108, "symmetry": "A″ (∥ b)", "relative_intensity": 18, "raman_active": true, "kinetic_energy": "S 70%, Si 16%", "motion": "shifts SiS₄ groups"}, {"frequency_cm-1": 110, "symmetry": "A″ (∥ b)", "relative_intensity": 25, "raman_active": true, "kinetic_energy": "S 84%"}, {"frequency_cm-1": 110, "symmetry": "A′ (⊥ b)", "relative_intensity": 15, "raman_active": true, "kinetic_energy": "S 88%", "motion": "turns SiS₄ groups"}, {"frequency_cm-1": 118, "symmetry": "A′ (⊥ b)", "relative_intensity": 3, "raman_active": true, "kinetic_energy": "S 91%", "motion": "turns SiS₄ groups"}, {"frequency_cm-1": 122, "symmetry": "A″ (∥ b)", "relative_intensity": 6, "raman_active": true, "kinetic_energy": "S 89%", "motion": "turns SiS₄ groups"}, {"frequency_cm-1": 126, "symmetry": "A′ (⊥ b)", "relative_intensity": 11, "raman_active": true, "kinetic_energy": "S 79%"}, {"frequency_cm-1": 136, "symmetry": "A″ (∥ b)", "relative_intensity": 10, "raman_active": true, "kinetic_energy": "S 81%"}, {"frequency_cm-1": 144, "symmetry": "A″ (∥ b)", "relative_intensity": 0, "raman_active": true, "kinetic_energy": "S 92%", "motion": "turns SiS₄ groups"}, {"frequency_cm-1": 144, "symmetry": "A′ (⊥ b)", "relative_intensity": 16, "raman_active": true, "kinetic_energy": "S 89%", "motion": "turns SiS₄ groups"}, {"frequency_cm-1": 179, "symmetry": "A′ (⊥ b)", "relative_intensity": 1, "raman_active": true, "kinetic_energy": "S 98%", "motion": "bends SiS₄ groups"}, {"frequency_cm-1": 191, "symmetry": "A″ (∥ b)", "relative_intensity": 0, "raman_active": true, "kinetic_energy": "S 97%", "motion": "bends SiS₄ groups"}, {"frequency_cm-1": 195, "symmetry": "A′ (⊥ b)", "relative_intensity": 0, "raman_active": true, "kinetic_energy": "S 97%", "motion": "bends SiS₄ groups"}, {"frequency_cm-1": 204, "symmetry": "A″ (∥ b)", "relative_intensity": 0, "raman_active": true, "kinetic_energy": "S 97%", "motion": "bends SiS₄ groups"}, {"frequency_cm-1": 227, "symmetry": "A″ (∥ b)", "relative_intensity": 1, "raman_active": true, "kinetic_energy": "S 84%", "motion": "bends SiS₄ groups"}, {"frequency_cm-1": 228, "symmetry": "A′ (⊥ b)", "relative_intensity": 9, "raman_active": true, "kinetic_energy": "S 83%, Si 17%", "motion": "bends SiS₄ groups"}, {"frequency_cm-1": 242, "symmetry": "A″ (∥ b)", "relative_intensity": 13, "raman_active": true, "kinetic_energy": "S 86%", "motion": "bends SiS₄ groups"}, {"frequency_cm-1": 242, "symmetry": "A′ (⊥ b)", "relative_intensity": 19, "raman_active": true, "kinetic_energy": "S 85%", "motion": "bends SiS₄ groups"}, {"frequency_cm-1": 249, "symmetry": "A″ (∥ b)", "relative_intensity": 12, "raman_active": true, "kinetic_energy": "S 87%", "motion": "bends SiS₄ groups"}, {"frequency_cm-1": 250, "symmetry": "A′ (⊥ b)", "relative_intensity": 17, "raman_active": true, "kinetic_energy": "S 87%", "motion": "bends SiS₄ groups"}, {"frequency_cm-1": 386, "symmetry": "A′ (⊥ b)", "relative_intensity": 0, "raman_active": true, "kinetic_energy": "S 99%", "motion": "stretches Si–S symmetrically"}, {"frequency_cm-1": 388, "symmetry": "A″ (∥ b)", "relative_intensity": 0, "raman_active": true, "kinetic_energy": "S 99%", "motion": "stretches Si–S symmetrically"}, {"frequency_cm-1": 491, "symmetry": "A″ (∥ b)", "relative_intensity": 60, "raman_active": true, "kinetic_energy": "Si 65%, S 35%", "motion": "stretches Si–S antisymmetrically"}, {"frequency_cm-1": 493, "symmetry": "A′ (⊥ b)", "relative_intensity": 100, "raman_active": true, "kinetic_energy": "Si 64%, S 36%", "motion": "stretches Si–S antisymmetrically"}, {"frequency_cm-1": 498, "symmetry": "A″ (∥ b)", "relative_intensity": 21, "raman_active": true, "kinetic_energy": "Si 65%, S 35%", "motion": "stretches Si–S antisymmetrically"}, {"frequency_cm-1": 499, "symmetry": "A′ (⊥ b)", "relative_intensity": 6, "raman_active": true, "kinetic_energy": "Si 66%, S 34%", "motion": "stretches Si–S antisymmetrically"}, {"frequency_cm-1": 505, "symmetry": "A′ (⊥ b)", "relative_intensity": 97, "raman_active": true, "kinetic_energy": "Si 65%, S 35%", "motion": "stretches Si–S antisymmetrically"}, {"frequency_cm-1": 509, "symmetry": "A″ (∥ b)", "relative_intensity": 15, "raman_active": true, "kinetic_energy": "Si 65%, S 35%", "motion": "stretches Si–S antisymmetrically"}]}, "ground_state": {"method": "r²SCAN+rVV10", "program": "dft", "energy_above_hull_meV_per_atom": 0, "magnetic_order": "none"}, "notes_on_the_results": {"notes": ["The second strongest line, at 505 cm⁻¹, is 97% as strong as the strongest, so a small error could make them change places.", "The Born charges, as means over directions and each element's atoms, are 2.03 for Tl, 2.64 for Si and −2.69 for S. A line's dipole needn't follow from the mean Born charges, since their principal values run from 1.36 to 2.73 for Tl and from −3.37 to −1.81 for S."]}, "run_times": {"this_property": ["r²SCAN+rVV10 finite-difference Γ-point phonons with their ground state (18 atoms, 36 k-points): 3.8 min on 16 vCPUs (AMD EPYC).", "r²SCAN DFPT permittivity and Born charges with their ground state (18 atoms, 36 k-points, further k-points of its own for the field's response): 52 s on 16 vCPUs (AMD EPYC).", "Together these used 74 vCPU-minutes."]}}